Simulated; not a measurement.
{"formula": "GeTe", "space_group": "R3m", "property": "point defect", "of": {"defect": "interstitial Ge"}, "method": {"name": "DD-RSH-CAM supercell at one k-point, with the atoms relaxed from where r²SCAN+rVV10 left them after a search in PBEsol, and corrected for its size, with r²SCAN+rVV10's changes of energy in a larger supercell of 100 atoms", "program": "VASP 6.6.1, with our DFT code for the band gap and the permittivities, our DFT code for the step to the valence-band top and the gap's change on relaxing, and pydefect 0.10.1 for the correction", "known_error": "This sort of defect wasn't checked systematically, but donors' levels deeper than 0.1 eV were 0.4 eV from measured ones on average, and anion vacancies' 0.2 eV; those tests had no larger supercell and no relaxation in the hybrid. Any check of this hybrid's levels against measurement, here or in the notes, used r²SCAN's step from the supercell's highest filled level to the valence-band top. None was repeated with the hybrid's own step, which is used here. That step is calculated in our DFT code, and is taken to be the same in VASP. VASP's relaxation of the perfect crystal in the hybrid isn't borne out by our DFT code, in which it raises the energy by 0.4 meV per atom, so its effect on the band edges is unsure."}, "notes": ["Charges from +4 to −2 were calculated, in a supercell of 50 atoms whose images lie 10.8 Å apart. There, at one mean-value k-point, away from Γ, VASP relaxed 27 defect structures with PBEsol, and then, with r²SCAN+rVV10, the best at each charge that the defect held. A relaxation stops, often at its first step in the second functional, once it is predicted to gain under 4 meV more in the first or 8 meV in the second, and that gain is counted. One that runs out of steps may have up to 50 meV left. The size correction (after Kumagai and Oba) uses a static permittivity of 39 to 104 by axis.", "The remaining notes are on the crystal's structure and ground state.", "A real form can lie above another if it is made at high pressure or temperature. DFT can also misrank two forms, as r²SCAN puts rutile above anatase, and hcp Co above bcc.", "Without spin–orbit coupling, a narrow gap in r²SCAN+rVV10 of a compound of Sb, Te, Hg or Tl can be too wide as well as too narrow."], "caution": "Some of these results are doubtful; see the notes after them.", "values": {"host_band_gap_eV": 0.56, "stable_charges": [2, 0, -1], "transition_levels": [{"charges": "+2/0", "above_valence_band_eV": 0.12, "below_conduction_band_eV": 0.44}, {"charges": "0/-1", "above_valence_band_eV": 0.47, "below_conduction_band_eV": 0.09}]}, "structure": {"cell": {"a": 4.172, "c": 10.81}, "sites": [["Ge", "3a", 0, 0, 0], ["Te", "3a", 0, 0, 0.4677]], "relaxed_in": "r²SCAN+rVV10", "starting_structure": "a calculated one from the Materials Project"}, "ground_state": {"method": "r²SCAN+rVV10", "program": "our DFT code", "energy_above_hull_meV_per_atom": 24, "magnetic_order": "none"}, "notes_on_the_results": {"notes": ["VASP then relaxed the perfect cell and seven of the defect's structures in DD-RSH-CAM, on the same lattice but without dispersion forces. The perfect cell's atoms moved by up to 0.01 Å, which gained 0.01 eV, and the defect's structures were given the same moves beforehand. The valence-band top is the perfect cell's highest level, moved by DD-RSH-CAM's own step from its k-point to the true top, and the gap of 0.6 eV is DD-RSH-CAM's by our DFT code. These values leave out spin–orbit coupling, which narrows the ground state's gap by 0.08 eV. The step from the perfect cell's highest filled level to the valence-band top is 0.46 eV, by two DD-RSH-CAM runs in our DFT code: the relaxed perfect supercell at its one k-point, and the crystal's own cell on a k-mesh, with its atoms given that part of the supercell's moves which keeps the crystal's symmetry. Having only one k-point shifts that level, usually downwards through the exact exchange, and counting the step from it cancels that error. DD-RSH-CAM's share of exact exchange falls from 100% at short range to 3% at long range, which is the inverse of the crystal's electronic permittivity, and is half way between at 0.4 Å.", "With r²SCAN+rVV10, VASP also relaxed the states that are stable or nearly so in a larger supercell, of 100 atoms whose images lie 14.0 Å apart, and corrected them likewise. That changed their energies by −0.10 eV at +2, −0.17 eV at +1, −0.60 eV at 0, −0.25 eV at −1 and +0.11 eV at −2. DD-RSH-CAM wasn't run in that cell, and its energies at those charges are given the same changes.", "As the Fermi level rises through the gap, the defect's charge goes from +2 to 0, then −1. (+2/0) lies 0.12 eV above the valence-band top and 0.44 eV below the conduction-band bottom. It takes more than one electron at once (negative U), and there the charge +1 lies 0.14 eV higher. (0/−1) lies 0.47 eV above the valence-band top and 0.09 eV below the conduction-band bottom.", "Counting from the valence-band top, the study from r²SCAN+rVV10's energies, in HSE06's gap of 0.7 eV, has (+2/0) at 0.15 eV; (0/−1) at 0.47 eV. That puts (+2/0) 0.57 eV and (0/−1) 0.26 eV below HSE06's conduction-band bottom.", "At a charge of +2, it has 4 Ge at 2.67 to 3.22 Å and 4 Te at 2.77 to 3.08 Å. At a charge of 0, it has 2 Ge at 2.54 to 2.67 Å and 3 Te at 2.71 to 2.93 Å. At a charge of −1, with one unpaired electron and 36% of the atoms' spin on three Ge and one Te, it has 3 Ge at 2.54 to 2.57 Å and 1 Te at 2.54 Å, and one Te atom has moved 1.0 Å away from it.", "At a charge of −2 it can rearrange, but the best such structure that was found misses being stable by 0.19 eV where it comes nearest: it has 3 Ge at 2.51 Å and 1 Te at 2.53 Å, and one Te atom has moved 1.2 Å away from it.", "The defect's own relaxation in DD-RSH-CAM gained 0.02 eV at +4, 0.01 eV at +3, 0.02 eV at +2, 0.01 eV at +1, 0.02 eV at 0, 0.02 eV at −1 and 0.04 eV at −2.", "The following capture's numbers are only for information, and aren't settled, since one of its two states isn't counted as stable. At a charge of +2 the defect can capture an electron from the conduction-band bottom, which frees 0.30 eV. The atoms then move, by 5.0 amu^½ Å in mass-weighted distance, and give 0.14 eV to phonons, so the emission peaks at 0.16 eV. Of that relaxation, 0.02 eV is the correction for the cell's size, mostly for the ions' polarisation beyond it. The motion and its forces are only those within the cell. By the forces that set off that motion, the phonons' mean energy is 11 meV, and so the Huang–Rhys factor is 12. That makes the band 0.09 eV wide at half its height in the cold, and 0.20 eV at 300 K. The two states' parabolas cross 0.05 eV up, which is the classical barrier to capture without light. Any error in DD-RSH-CAM's gap passes into these energies. This capture is at the level (+2/+1), 0.26 eV above the valence-band top and 0.30 eV below the conduction-band bottom. That isn't among the levels above, since the state at a charge of +1 misses being stable by 0.14 eV where it comes nearest. In that state, with one unpaired electron and 36% of the atoms' spin on three Ge, it has 3 Ge at 2.63 to 2.76 Å and 4 Te at 2.66 to 3.16 Å.", "That near the valence-band top, and at so high a charge, (+2/0) may not lie in the gap at all, given the error of the correction for the cell's size.", "Each charge's spin was chosen in PBEsol, at a k-point that splits degenerate levels, so a higher one may be the true one. At a charge of 0 the larger supercell changed the energy by far more than is usual, so the two cells may have relaxed to different structures, and the energies and levels there are less sure. Only the nearest neighbours are listed, so longer bonds may be left out.", "The level (0/−1) lies so near the conduction-band bottom that the charge −1 may not be stable.", "The remaining notes are on the crystal's structure and ground state.", "The crystal lies 24 meV per atom above another structure of this formula, one from Alexandria in space group R-3m, whose strongest bonds, judged by their lengths, form layers."]}, "run_times": {"this_property": ["Our DFT code, r²SCAN DFPT permittivity and Born charges with their ground state (2 atoms, 9×9×9 k-mesh, 18×18×18 k-mesh for the density and further k-points of its own for the field's response): 2.1 min on 4 vCPUs (Intel Xeon 6975P-C).", "Our DFT code, RPA@r²SCAN dielectric matrix at one q-point with its ground state (2 atoms, 2×2×2 k-mesh, 488 empty bands, 150 eV screening cutoff): 3 s on 4 vCPUs (AMD EPYC).", "Our DFT code, DD-RSH-CAM single point (2 atoms, 7×7×7 k-mesh): 14 s on 16 vCPUs (AMD EPYC).", "Our DFT code, DD-RSH-CAM's screened stand-in single point with band energies (2 atoms, 7×7×7 k-mesh, bands at 8 k-points): 44 s on 16 vCPUs (AMD EPYC).", "Our DFT code, r²SCAN single point, 2 runs (2 atoms): 4 s (9×9×9 k-mesh) and 7 s (196 k-points) on 4 vCPUs (Intel Xeon).", "Our DFT code, r²SCAN single point with band energies, 4 runs (2 atoms): from 4 s (432 k-points, bands at 45 k-points) to 12 s (432 k-points, bands at 249 k-points) on 4 vCPUs, summing to 24 s.", "Our DFT code, HSE06 single point with band energies (2 atoms, 7×7×7 k-mesh, bands at 8 k-points): 24 s on 16 vCPUs (AMD EPYC).", "Our DFT code, r²SCAN DFPT Γ-point phonons, permittivity and Born charges with their ground state (2 atoms, 9×9×9 k-mesh, 18×18×18 k-mesh for the density and further k-points of its own for the field's response): 2.0 min on 4 vCPUs (AMD EPYC).", "pydefect, finite-size charge corrections, 39 runs: 2 to 4 s each on 4 vCPUs, summing to 84 s.", "Our DFT code, DD-RSH-CAM single point of the perfect supercell for the step to the valence-band top (50 atoms, 1 k-point): 38 s on 16 vCPUs (Intel Xeon).", "Our DFT code, DD-RSH-CAM single point with band edges, on the relaxed atoms, for the step to the valence-band top (2 atoms, 448 k-points): 31 s on 16 vCPUs (Intel Xeon).", "Our DFT code, DD-RSH-CAM single point with band edges for the step to the valence-band top (2 atoms, 448 k-points): 35 s on 16 vCPUs (Intel Xeon).", "Its runs, timed or not, include those on the perfect crystal, and the semilocal search for the defect's structures."]}}